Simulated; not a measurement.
{"formula": "GeSe2", "space_group": "I-42d", "property": "barrier to an ion's migration", "of": {"ion": "Se", "charge": -2, "mechanism": "vacancy", "path": "the easiest"}, "method": {"name": "r²SCAN+rVV10 in a supercell, on paths from nudged elastic bands in the learned potential PET-MAD", "program": "The DFT code, with UPET 0.3.1 and ASE 3.30 for the paths", "known_error": "For doubly charged ions in crystals without moments we have compared only four barriers with measurements, which plain r²SCAN missed by 0.1 to 0.3 eV, three of them too low."}, "notes": ["The remaining notes are on the crystal's structure and ground state.", "The gap in r²SCAN+rVV10 is typically 20 to 30% too narrow, by our tests."], "structure": {"cell": {"a": 5.796, "c": 9.631}, "sites": [["Ge", "4a", 0, 0, 0], ["Se", "8d", 0.2475, 0.25, 0.125]], "relaxed_in": "r²SCAN+rVV10", "starting_structure": "a calculated one from the Materials Project"}, "values": {"barrier_eV": null}, "ground_state": {"method": "r²SCAN+rVV10", "program": "dft", "energy_above_hull_meV_per_atom": 0, "magnetic_order": "none"}, "notes_on_the_results": {"notes": ["No barrier is given, since with the charge of Se as a simple ion, the vacancy's supercell has no gap left, so either that isn't its charge or the supercell is too small.", "The search ran in the learned potential PET-MAD, in a supercell of 48 atoms that repeats every 11.6 Å, with the crystal's lattice held. The vacancy is made by removing Se²⁻, against a uniform background charge. Se has covalent bonds here, so a real vacancy may take a lower charge.", "Energies are counted from the vacancy's lowest form, and the potential's values, in the same supercell, are in brackets. Those come from structures that the potential relaxed and DFT didn't. The hop calculated in r²SCAN+rVV10 is one of 3.76 Å along ⟨201⟩, with its saddle at 0.28 eV (1.36).", "DFT's steps broke off before they had settled the saddle at 0.28 eV, so that energy is only the last step's, and is no result. The potential's own energies, on structures that it relaxed and DFT didn't, give 1.36 eV in this supercell. Taken as they stand, DFT's give a path in all three directions at 0.28 eV. That figure comes from a run that broke down, so it is no result.", "In the supercell the potential has 1.36 eV for the saddle that limits its own easiest path, and on the same structures, with no atom moved, a second potential, PET-OMat, has 0.98 eV."]}, "run_times": {"this_property": ["The learned potential PET-MAD, relaxations and nudged elastic bands for a vacancy's hops (47 atoms, at least 3 paths, minima and saddles relaxed again with 287 atoms): 11 min on 16 vCPUs (AMD EPYC).", "The learned potential PET-MAD, finite-difference Hessian to precondition DFT's steps, 2 runs (47 atoms): 24 to 31 s each on 4 vCPUs (AMD EPYC).", "r²SCAN+rVV10 single point, 13 runs (47 atoms, 1 k-point, charged cell): 19 to 31 s each on 4 vCPUs (AMD EPYC), summing to 5.0 min.", "Together these used 3.3 vCPU-hours."]}}